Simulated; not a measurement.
{"formula": "Ca3CuIn3Ge2", "space_group": "P-62m", "property": "orbital make-up of the electronic states", "method": {"name": "r²SCAN, with Löwdin's projections of the states", "program": "our DFT code", "known_error": "In our tests on 61 crystals, our DFT code and VASP agreed within 0.05 eV on a centre and 1 point on a share nine times in ten, but another choice of orbitals often changes a share by 10 to 60% of itself, and typically moves a centre by 0.1 eV, or by 0.3 for an early metal's d and 0.7 for a metal's p."}, "notes": ["Our DFT code projects the states on free atoms' orbitals, made orthogonal by Löwdin's method, and our own script averages over energy, so counts and shares are approximate.", "A shell's centre is the mean energy of the middle 80% of its filled states, over all its element's atoms, and its marks are the means around their 10% and 90% points. Its count includes its share of the bonds, so a formally empty shell has one too.", "Energies are from the Fermi level, and states are counted down to −12 eV, or −17 for In 5s, In 5p, Ge 4s and Ge 4p. A shell may have gaps between its marks, so its centre is a mean and needn't be a level. Weight in a distant band can pull a mark far out, and the centre too.", "Densities of states are of both spins, and are converged to about 5%, except beside narrow peaks and in dips. Those at the Fermi level are averaged over about 0.1 eV, so beside a steep edge they take in its tail.", "The rest of the states lies in shells that aren't named, such as most elements' outer s, or in no orbital, as between the atoms. Most metals' empty p shells aren't projected on, so their neighbours' counts and shares take in part of that weight.", "The empty d shell of Ca is projected on for the shares, and not for the counts.", "The d shell of Ca is wide enough to take in part of the neighbours' states, so its weight at the Fermi level can be too high.", "These states are calculated without spin–orbit coupling, which would split In 5p."], "structure": {"cell": {"a": 7.347, "c": 4.406}, "sites": [["Ca", "3f", 0.416, 0, 0], ["Cu", "1a", 0, 0, 0], ["In", "3g", 0.7578, 0, 0.5], ["Ge", "2d", "1/3", "2/3", 0.5]], "relaxed_in": "r²SCAN", "starting_structure": "a calculated one from the Alexandria database"}, "values": {"filled_shells": {"Cu 3d": {"electrons_per_atom": 9.7, "centre_eV": -3.14, "lower_mark_eV": -3.5, "upper_mark_eV": -2.7}, "In 5s": {"electrons_per_atom": 1.3, "centre_eV": -5.7, "lower_mark_eV": -9.0, "upper_mark_eV": -1.5}, "In 5p": {"electrons_per_atom": 2.5, "centre_eV": -2.96, "lower_mark_eV": -7.8, "upper_mark_eV": -0.7}, "Ge 4s": {"electrons_per_atom": 1.5, "centre_eV": -8.33, "lower_mark_eV": -9.6, "upper_mark_eV": -3.8}, "Ge 4p": {"electrons_per_atom": 3.6, "centre_eV": -2.2, "lower_mark_eV": -5.3, "upper_mark_eV": -0.7}}, "states_at_the_fermi_level_per_eV_per_atom": 0.2, "mean_states_per_eV_per_atom_in_ranges_from_the_fermi_level": {"−1.5 to 0 eV": 0.46, "−0.3 to 0 eV": 0.25, "0 to 0.3 eV": 0.18, "0 to 1.5 eV": 0.32}, "shares_at_the_fermi_level_percent": {"In 5p": 29, "Ca 3d": 23, "Ge 4p": 22, "In 5s": 12, "Cu 3d": 4, "Ge 4s": 3, "the rest": 6}, "states_at_the_fermi_level_per_eV_per_atom_of_its_element": {"Ca 3d": 0.14, "Cu 3d": 0.065, "In 5s": 0.069, "In 5p": 0.17, "Ge 4s": 0.029, "Ge 4p": 0.2}}, "ground_state": {"method": "r²SCAN", "program": "our DFT code", "energy_above_hull_meV_per_atom": 20, "magnetic_order": "none"}, "notes_on_the_results": {"notes": ["Within 1.5 eV of the Fermi level the density of states, per eV and atom and averaged over about 0.1 eV, is highest (0.75) at −0.90 eV. Within 1.5 eV of the Fermi level it is lowest (0.17) at +0.20 eV."]}, "run_times": {"this_property": ["Our DFT code, r²SCAN single point with density of states, 2 runs (9 atoms, 288 k-points, 1,815-point k-mesh for the density of states): 22 to 25 s each on 16 vCPUs (AMD EPYC).", "Of these, the runs added for the analysis of the shells (methods run: r²SCAN) used 5.9 vCPU-minutes.", "Of these, the runs added for the analysis of the Fermi level (methods run: r²SCAN) used 6.7 vCPU-minutes.", "A calculation may also rest on runs that weren't added for it."]}}